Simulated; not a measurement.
{"material": "amorphous Hf₀.₅Si₀.₅O₁.₂₂N₀.₅₂ on 4H-SiC", "family": "amorphous insulators on GaN and silicon carbide", "design": {"channel": "4H-SiC", "host": "Si", "guest": "Hf", "share": 0.5, "nitrogen": 0.3}, "what": "one cell of amorphous Hf₀.₅Si₀.₅O₁.₂₂N₀.₅₂", "formula": "Hf21N22O51Si21", "method": "Quenched from the melt with the learned potential PET-MAD, which also gave the vibrations, and relaxed with its cell in r²SCAN (our DFT code). The gap with vibrations is from one snapshot, so its difference from the gap at rest is noisy. A gap is at Γ. It passes over one filled level for every 20 anions, and up to as many empty ones that are spread over fewer than ten atoms. The optical permittivity is from r²SCAN in VASP.", "check_against_measurements": {"summary": "Barriers for holes were compared with 18 photoemission values from three groups, mostly of simple oxides on GaN. A change of insulator within one group's values was 0.63 eV off, against 1.03 eV for predicting no change, but among the metal oxides alone it was hardly better than predicting no change. Barriers for electrons failed the same check (1.6 eV off, no better than no change), and oxynitrides, the interface's own dipole and the other properties are unchecked.", "properties": {"barrier for holes": {"bar": "missed, with an error in a change of 0.63 eV, where 0.5 was allowed and predicting no change gives 1.03", "least_change_taken_as_resolved": "0.65 eV"}}, "failed": {"barrier for electrons": "an error in a change of 1.63 eV, against a bar of 0.50 and 1.60 for predicting no change"}}, "known_limit": "Against 12 measured cases on GaN and SiC, ten of this method's conduction edges were within about 0.8 eV, as often high as low. MgO's was about 3 eV too low, and that of an oxide of Al and Ti 1.5 eV too high. So a change in the barrier for electrons between insulators was no better than predicting none.", "caveats": ["By our own rule, a cell is partly crystallised if its cations' strongest Bragg peak is over half a perfect crystal's. Glassy ones have 0.15 to 0.4 of it, and some lie between.", "The hybrid's gaps of these glasses can miss those of real films by about 2 eV either way. Silica's is 9.9 eV against a measured 8.9 (Afanas'ev and Stesmans, 2000), and MgO's barriers on GaN are 2.3 eV for holes and 0.1 for electrons, against a measured 1.2 and 2.8 (Supardan and colleagues, 2019)."], "quench_ps": 13.8, "partly_crystallised": false, "density_g_cm3": 6.113, "optical_permittivity_zz": 3.837, "gap_ev": {"r2scan": 3.855, "hse06": 4.774, "dielectric_dependent_pbe0": 5.615, "dielectric_dependent_pbe0_with_vibrations": 5.484}, "cations": {"Hf": {"anions_around": 6.095, "median_bond_angstrom": 2.149}, "Si": {"anions_around": 4.0, "median_bond_angstrom": 1.673}}, "largest_force_left_ev_angstrom": 0.027, "structure_from_learned_potential": {"lattice_angstrom": [[11.426, 0.0, 0.0], [0.0, 11.426, 0.0], [0.0, 0.0, 11.426]], "sites_fractional": [["N", 0.8913, 0.4539, 0.0356], ["Si", 0.0235, 0.915, 0.3567], ["Si", 0.4794, 0.0731, 0.0566], ["O", 0.3197, 0.8445, 0.2123], ["O", 0.4753, 0.4784, 0.261], ["N", 0.5032, 0.0432, 0.6903], ["O", 0.516, 0.2421, 0.3303], ["Hf", 0.9897, 0.4464, 0.8469], ["O", 0.2604, 0.0908, 0.2502], ["N", 0.5899, 0.1632, 0.1], ["N", 0.7433, 0.0471, 0.6234], ["O", 0.8693, 0.216, 0.1629], ["O", 0.6553, 0.3667, 0.181], ["O", 0.9652, 0.6279, 0.4197], ["N", 0.3921, 0.8419, 0.9278], ["Si", 0.192, 0.616, 0.9459], ["O", 0.2697, 0.5128, 0.9934], ["O", 0.0573, 0.58, 0.9256], ["O", 0.8023, 0.5994, 0.5786], ["Si", 0.5871, 0.3082, 0.069], ["Si", 0.9319, 0.2632, 0.5378], ["Hf", 0.2697, 0.9457, 0.3387], ["Si", 0.7658, 0.4305, 0.9624], ["O", 0.5768, 0.1862, 0.528], ["Hf", 0.0176, 0.3141, 0.1098], ["O", 0.2779, 0.1705, 0.5163], ["Hf", 0.343, 0.0311, 0.6065], ["Hf", 0.5814, 0.7324, 0.4552], ["Hf", 0.777, 0.8057, 0.9582], ["O", 0.9362, 0.8796, 0.4648], ["N", 0.7685, 0.9655, 0.0789], ["O", 0.6654, 0.5236, 0.012], ["O", 0.6493, 0.4304, 0.6366], ["O", 0.0524, 0.9125, 0.0931], ["N", 0.9856, 0.6789, 0.146], ["Hf", 0.3363, 0.4564, 0.1437], ["O", 0.1835, 0.7319, 0.0325], ["O", 0.1623, 0.4498, 0.4123], ["O", 0.794, 0.8323, 0.6237], ["Si", 0.7939, 0.9408, 0.7153], ["N", 0.6617, 0.0628, 0.3362], ["Hf", 0.8069, 0.5168, 0.411], ["N", 0.0311, 0.744, 0.7016], ["O", 0.9316, 0.9492, 0.7628], ["Hf", 0.4228, 0.7887, 0.0979], ["N", 0.63, 0.5721, 0.4009], ["N", 0.7976, 0.4355, 0.8167], ["O", 0.6779, 0.7528, 0.0909], ["Si", 0.5362, 0.1208, 0.4029], ["Hf", 0.714, 0.0913, 0.9572], ["Hf", 0.725, 0.2289, 0.2688], ["Hf", 0.9209, 0.727, 0.5621], ["N", 0.2377, 0.6732, 0.818], ["O", 0.1005, 0.1452, 0.0868], ["O", 0.9654, 0.7977, 0.9317], ["Si", 0.2365, 0.1645, 0.1344], ["O", 0.412, 0.7554, 0.4675], ["Hf", 0.2544, 0.472, 0.5571], ["Si", 0.2847, 0.8162, 0.8274], ["O", 0.5269, 0.0428, 0.9252], ["O", 0.1579, 0.8913, 0.8386], ["O", 0.7075, 0.8441, 0.3853], ["O", 0.2531, 0.8989, 0.5158], ["N", 0.9313, 0.0086, 0.2793], ["O", 0.4149, 0.4499, 0.513], ["Si", 0.6186, 0.1254, 0.6515], ["Hf", 0.6663, 0.5953, 0.717], ["O", 0.7502, 0.6869, 0.8396], ["O", 0.4728, 0.614, 0.066], ["O", 0.0996, 0.0319, 0.4064], ["O", 0.9498, 0.3867, 0.4584], ["O", 0.0567, 0.227, 0.5924], ["Si", 0.5238, 0.5188, 0.9653], ["O", 0.6595, 0.226, 0.7492], ["Hf", 0.5149, 0.9089, 0.8036], ["O", 0.0882, 0.5131, 0.7007], ["Si", 0.1958, 0.2126, 0.6255], ["N", 0.2316, 0.6548, 0.583], ["O", 0.2499, 0.5822, 0.2278], ["Si", 0.0493, 0.7781, 0.0583], ["O", 0.8481, 0.3002, 0.6425], ["O", 0.5078, 0.9497, 0.132], ["O", 0.2382, 0.3088, 0.1437], ["Si", 0.0264, 0.8513, 0.8034], ["N", 0.793, 0.5672, 0.2384], ["Si", 0.3155, 0.7777, 0.569], ["O", 0.3467, 0.1203, 0.0513], ["N", 0.0633, 0.2487, 0.2973], ["Hf", 0.6615, 0.8984, 0.2156], ["N", 0.0149, 0.4631, 0.2314], ["Si", 0.0017, 0.1281, 0.3507], ["O", 0.88, 0.1195, 0.9458], ["O", 0.6995, 0.3015, 0.973], ["O", 0.5312, 0.5559, 0.8313], ["O", 0.5853, 0.7206, 0.6311], ["O", 0.5457, 0.7518, 0.2565], ["Hf", 0.541, 0.4071, 0.4088], ["Hf", 0.9408, 0.0448, 0.0954], ["Si", 0.1437, 0.6458, 0.7044], ["Hf", 0.7917, 0.9965, 0.4563], ["O", 0.7251, 0.3534, 0.3955], ["Hf", 0.1024, 0.6441, 0.2917], ["N", 0.3583, 0.8478, 0.6987], ["N", 0.8864, 0.1589, 0.443], ["Si", 0.9127, 0.5471, 0.1544], ["O", 0.0599, 0.3262, 0.9365], ["O", 0.2386, 0.3406, 0.6662], ["O", 0.2254, 0.1045, 0.7136], ["Si", 0.0528, 0.3825, 0.3513], ["Hf", 0.6194, 0.5908, 0.2052], ["O", 0.4342, 0.0227, 0.4243], ["N", 0.706, 0.9293, 0.8382], ["Si", 0.7335, 0.3461, 0.7124], ["N", 0.4748, 0.3885, 0.0193], ["N", 0.1237, 0.8182, 0.3219]]}, "structure_after_r2scan": {"lattice_angstrom": [[11.339, -0.009, -0.157], [-0.009, 11.422, 0.007], [-0.157, 0.007, 11.459]], "sites_fractional": [["N", 0.8905, 0.4535, 0.0346], ["Si", 0.0231, 0.9123, 0.3577], ["Si", 0.4794, 0.0723, 0.0587], ["O", 0.3161, 0.8505, 0.2128], ["O", 0.4745, 0.4734, 0.2601], ["N", 0.5047, 0.0444, 0.69], ["O", 0.5154, 0.2416, 0.3269], ["Hf", 0.9905, 0.4454, 0.844], ["O", 0.2627, 0.0901, 0.2538], ["N", 0.5909, 0.1646, 0.1019], ["N", 0.7425, 0.0483, 0.6226], ["O", 0.8662, 0.2155, 0.1631], ["O", 0.655, 0.3696, 0.1768], ["O", 0.9656, 0.6264, 0.4216], ["N", 0.3941, 0.844, 0.9311], ["Si", 0.19, 0.6168, 0.9442], ["O", 0.2634, 0.5103, 0.9929], ["O", 0.0534, 0.5827, 0.9211], ["O", 0.8017, 0.5974, 0.5792], ["Si", 0.5849, 0.3091, 0.0651], ["Si", 0.9362, 0.2633, 0.5417], ["Hf", 0.2705, 0.9447, 0.3429], ["Si", 0.7638, 0.4311, 0.959], ["O", 0.5752, 0.1898, 0.527], ["Hf", 0.0152, 0.3127, 0.1102], ["O", 0.2792, 0.1803, 0.5244], ["Hf", 0.3417, 0.0351, 0.608], ["Hf", 0.5766, 0.7303, 0.4448], ["Hf", 0.7788, 0.8052, 0.9581], ["O", 0.937, 0.8772, 0.4644], ["N", 0.7671, 0.9659, 0.0764], ["O", 0.6637, 0.5241, 0.0068], ["O", 0.6464, 0.4279, 0.6292], ["O", 0.0523, 0.9109, 0.096], ["N", 0.9881, 0.6768, 0.1458], ["Hf", 0.3358, 0.4553, 0.142], ["O", 0.1865, 0.7323, 0.0323], ["O", 0.1635, 0.4528, 0.415], ["O", 0.7923, 0.8346, 0.6204], ["Si", 0.7922, 0.941, 0.7148], ["N", 0.6604, 0.0624, 0.3388], ["Hf", 0.8086, 0.515, 0.4106], ["N", 0.0302, 0.7428, 0.7014], ["O", 0.9313, 0.9484, 0.764], ["Hf", 0.4128, 0.7855, 0.1005], ["N", 0.6308, 0.5698, 0.3954], ["N", 0.7946, 0.4368, 0.8142], ["O", 0.6852, 0.7508, 0.0914], ["Si", 0.5356, 0.1215, 0.4022], ["Hf", 0.7138, 0.095, 0.9556], ["Hf", 0.7202, 0.2274, 0.2649], ["Hf", 0.9182, 0.7262, 0.561], ["N", 0.2393, 0.6727, 0.8187], ["O", 0.0997, 0.145, 0.0889], ["O", 0.9674, 0.7973, 0.9312], ["Si", 0.2373, 0.1633, 0.1376], ["O", 0.4057, 0.7655, 0.4617], ["Hf", 0.2585, 0.4737, 0.5618], ["Si", 0.2873, 0.8158, 0.8281], ["O", 0.524, 0.0465, 0.9268], ["O", 0.1601, 0.8911, 0.8371], ["O", 0.7063, 0.8409, 0.3834], ["O", 0.2489, 0.9017, 0.5218], ["N", 0.9293, 0.0078, 0.281], ["O", 0.4159, 0.4557, 0.5109], ["Si", 0.6188, 0.1268, 0.6498], ["Hf", 0.6626, 0.5936, 0.7128], ["O", 0.7446, 0.69, 0.8373], ["O", 0.4703, 0.6127, 0.0601], ["O", 0.1035, 0.0288, 0.407], ["O", 0.9525, 0.3839, 0.4583], ["O", 0.0618, 0.2361, 0.605], ["Si", 0.5192, 0.5183, 0.9596], ["O", 0.6621, 0.2266, 0.7477], ["Hf", 0.5152, 0.914, 0.8075], ["O", 0.0894, 0.5125, 0.7], ["Si", 0.2028, 0.2203, 0.6367], ["N", 0.2326, 0.6562, 0.5833], ["O", 0.2523, 0.5839, 0.2258], ["Si", 0.0512, 0.7765, 0.0606], ["O", 0.8496, 0.3036, 0.6413], ["O", 0.5078, 0.9478, 0.1314], ["O", 0.2397, 0.3072, 0.1478], ["Si", 0.027, 0.8497, 0.8036], ["N", 0.7944, 0.5641, 0.2375], ["Si", 0.3162, 0.7805, 0.5701], ["O", 0.3455, 0.1194, 0.0545], ["N", 0.0637, 0.2462, 0.3004], ["Hf", 0.6635, 0.893, 0.2111], ["N", 0.0165, 0.4612, 0.2322], ["Si", 0.0029, 0.126, 0.3544], ["O", 0.8805, 0.1221, 0.948], ["O", 0.6956, 0.3024, 0.9692], ["O", 0.527, 0.5537, 0.8252], ["O", 0.582, 0.7117, 0.6183], ["O", 0.5425, 0.7478, 0.2486], ["Hf", 0.5426, 0.4055, 0.4117], ["Hf", 0.9408, 0.0434, 0.0975], ["Si", 0.1446, 0.6455, 0.7032], ["Hf", 0.7922, 0.9947, 0.4591], ["O", 0.7261, 0.3512, 0.3927], ["Hf", 0.1066, 0.6398, 0.2974], ["N", 0.3623, 0.8465, 0.7014], ["N", 0.8937, 0.1538, 0.4513], ["Si", 0.9132, 0.5461, 0.1541], ["O", 0.0597, 0.3281, 0.9387], ["O", 0.2499, 0.3472, 0.6772], ["O", 0.2327, 0.109, 0.7204], ["Si", 0.0547, 0.3804, 0.3527], ["Hf", 0.62, 0.5829, 0.2006], ["O", 0.4316, 0.0262, 0.4283], ["N", 0.7054, 0.9317, 0.8366], ["Si", 0.7334, 0.3465, 0.7082], ["N", 0.4713, 0.3891, 0.0155], ["N", 0.1231, 0.8145, 0.3242]]}, "run_times": ["r²SCAN and HSE06 on the channel's crystal in our DFT code (8 atoms): 8 s on 16 vCPUs (Intel Xeon).", "melt, quench and vibrations of the glass with PET-MAD, 6 runs (115 atoms): 854 to 1,051 s each on 4 vCPUs (Intel Xeon).", "r²SCAN relaxation of the glass in our DFT code, 6 runs (115 atoms): 236 to 653 s each on 16 vCPUs (AMD EPYC, Intel Xeon).", "levels of the glass in our DFT code, once with HSE06 and twice with dielectric-dependent PBE0, 6 runs (115 atoms): 371 to 862 s each on 16 vCPUs (AMD EPYC, Intel Xeon).", "melt and quench of the insulator on the channel with PET-MAD, 10 runs (288 atoms): 654 to 2,501 s each on 16 vCPUs (AMD EPYC, Intel Xeon).", "r²SCAN relaxation of the stack in our DFT code, 10 runs (384 atoms): 278 to 781 s each on 16 vCPUs (AMD EPYC, Intel Xeon)."]}